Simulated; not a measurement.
{"formula": "CaFeB4", "space_group": "Pbam", "property": "relaxed structure and formation energy", "method": {"name": "r²SCAN", "program": "dft", "known_error": "On magnetic metals in our tests, it missed measured formation enthalpies by 0.08 eV per atom and volumes by 2% on average. Its competing phases and elements may have used any of our builds. Put on one zero, their energies agreed within 0.13 meV per atom in nine of ten, but about one magnetic run in fifty ended in another state."}, "notes": ["A learned potential took the relaxation's first steps, and DFT finished it. No distortion of lower symmetry was looked for, except any that an order of spins or orbitals brings, so the crystal may be unstable against one.", "The hull is built from a list of measured and predicted phases of these elements, in the same method. Most of those were relaxed by a learned potential and then loosely by DFT, which in a few left the potential's cell as it was.", "In our tests the cohesive energies of 22 transition metals missed by 0.4 eV per atom on average, and a compound carries its elements' errors in proportion.", "A label such as B1 counts that element's sites, in the structure's order.", "Our list of phases has no other structure of this formula, so none was compared.", "r²SCAN puts the magnetic metals Cr, Fe and Co too low in energy beside many of their compounds, so one that has been made can seem unstable, most of all where that element is among its competing phases. In our tests, the formation energies of CoSb, Co₂P, Zr₂Co, HfCo₂, FeGe, FeSi and Cr₃Si lay about 0.1 to 0.2 eV per atom above measured ones, but those of Pt's alloys with Cr or Fe (CrPt₃, FePt, FePt₃ and Fe₃Pt) lay about as far below.", "r²SCAN can give a metal moments that are too large, or that the real one lacks, and can choose the wrong order."], "caution": "Some of these results are doubtful; see the notes after them.", "values": {"formation_energy_eV_per_atom": -0.353, "energy_above_hull_meV_per_atom": 48, "cohesive_energy_eV_per_atom": 5.6, "band_gap_eV": 0.0, "states_at_fermi_level_per_eV_per_atom": 0.019, "unenhanced_sommerfeld_coefficient_mJ_per_K2_per_mol_of_atoms": 0.04, "density_g_per_cm3": 4.09, "volume_Å3_per_atom": 9.41, "magnetic_order": "antiferromagnetic", "kind_of_order_is_decided_in_this_method": true, "net_moment_μB_per_formula_unit": 0.0, "dimensions_of_bonding": 3, "is_polar": false, "nearest_neighbours_Å": {"B–B": 1.7, "Fe–B": 2.21, "Ca–B": 2.57}, "neighbours": {"Ca": "14 B at 2.57 to 2.69 Å", "Fe": "10 B at 2.21 to 2.25 Å and 1 Fe at 2.40 Å", "B1": "3 B (1 at 1.72, 1 at 1.79 and 1 at 1.88 Å), 2 Fe at 2.25 Å and 4 Ca (2 at 2.63 and 2 at 2.69 Å)", "B2": "3 B (1 at 1.70 and 2 at 1.72 Å), 4 Fe at 2.22 Å and 2 Ca at 2.57 Å", "B3": "3 B (1 at 1.72, 1 at 1.78 and 1 at 1.82 Å), 2 Fe at 2.24 Å and 4 Ca (2 at 2.66 and 2 at 2.68 Å)", "B4": "3 B (1 at 1.78, 1 at 1.79 and 1 at 1.88 Å), 2 Fe at 2.21 Å and 4 Ca (2 at 2.68 and 2 at 2.69 Å)"}, "shortest_distances_of_other_pairs_Å": {"Ca–Fe": 3.05, "Ca–Ca": 3.33}, "lowest_mixture_of_other_formulas": [{"formula": "CaB4", "space_group": "P4/mbm", "share_of_atoms": 0.729, "formation_energy_eV_per_atom": -0.466, "structure_is_from": "the Materials Project"}, {"formula": "Fe2B", "space_group": "I4/mcm", "share_of_atoms": 0.25, "formation_energy_eV_per_atom": -0.243, "structure_is_from": "the Materials Project"}, {"formula": "Ca", "share_of_atoms": 0.021}], "energy_above_that_mixture_meV_per_atom": 48}, "structure": {"cell": {"a": 5.922, "b": 11.459, "c": 3.329}, "sites": [["Ca", "4g", 0.1258, 0.1508, 0], ["Fe", "4g", 0.1255, 0.4178, 0], ["B", "4h", 0.0252, 0.6896, 0.5], ["B", "4h", 0.1122, 0.5464, 0.5], ["B", "4h", 0.1401, 0.9678, 0.5], ["B", "4h", 0.223, 0.8182, 0.5]], "relaxed_in": "r²SCAN", "before_relaxation": {"source": "a calculated one from the Alexandria database", "space_group": "Pbam", "cell": {"a": 5.917, "b": 11.452, "c": 3.339}, "sites": [["Ca", "4g", 0.125, 0.1513, 0], ["Fe", "4g", 0.1257, 0.4177, 0], ["B", "4h", 0.025, 0.6901, 0.5], ["B", "4h", 0.1119, 0.5463, 0.5], ["B", "4h", 0.1393, 0.9678, 0.5], ["B", "4h", 0.2219, 0.8179, 0.5]]}}, "notes_on_the_results": {"notes": ["The states at the Fermi level are averaged over about 0.1 eV. The mesh of k-points doesn't resolve so few, so they and the Sommerfeld coefficient are only rough.", "The formation energy is relative to fcc Ca, ferromagnetic bcc Fe and α-rhombohedral B.", "The relaxed crystal is itself among the listed phases, one from Alexandria.", "It has no gap, as the valence and conduction bands overlap, by at least 0.11 eV."]}, "run_times": {"relaxation_and_ground_state": ["The learned potential PET-OMat, first guess at the structure, which DFT may not use (24 atoms): 13 s on 4 vCPUs (AMD EPYC).", "r²SCAN single point, 2 runs (24 atoms): 19 s (162 k-points, light settings) and 27 s (48 k-points, spin-polarised) on 4 vCPUs (AMD EPYC).", "r²SCAN single point, 23 runs (spin-polarised): from 10 s (24 atoms, 162 k-points, light settings) to 47 s (48 atoms, 216 k-points) on 16 vCPUs, summing to 8.3 min.", "r²SCAN relaxation, 4 runs (spin-polarised): from 22 s (24 atoms, 180 k-points, 5 steps) to 49 s (24 atoms, 162 k-points, 9 steps) on 16 vCPUs (AMD EPYC), summing to 2.6 min.", "r²SCAN single point, 2 runs (24 atoms, 162 k-points, spin-polarised, light settings): 3.1 to 3.2 min each on 16 vCPUs (AMD EPYC).", "r²SCAN single point with band energies, 3 runs (48 atoms, 216 k-points, spin-polarised): from 48 s (bands at 7 k-points) to 88 s (bands at 110 k-points) on 16 vCPUs (AMD EPYC), summing to 3.2 min.", "Together these used 5.5 vCPU-hours."]}}